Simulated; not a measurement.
{"formula": "TiSnF6", "space_group": "Fm-3m", "property": "phonon spectrum", "method": {"name": "harmonic phonons by finite displacements in r²SCAN", "program": "Our DFT code for the forces and phonopy 4.13 for the interpolation, with our own scripts for the force constants and sums", "known_error": "In our tests of r²SCAN, 11 of 136 crystals with a measured structure had an imaginary mode, and in 7 crystals whose lowest mode was at 20i to 73i cm⁻¹, VASP's lay within 9 cm⁻¹ of it."}, "notes": ["The force constants are from frozen waves at 6 distinct wavevectors, on a superlattice that is at least 17 Å across.", "The LO–TO splitting is from Born charges and ε∞ found by perturbation theory in our DFT code with r²SCAN.", "The optical frequencies at Γ are without the shift of the longitudinal modes.", "The zone's boundary is listed only where a wave doubles the cell.", "The dispersion's lines are in the reciprocal axes of the conventional cell, and run from Γ up to the wave that doubles the primitive cell. A point with * is interpolated, which is least sure for the lowest branches, and can make a real mode imaginary. At ζ = 0 the longitudinal modes have their shift for that direction.", "A negative frequency is an imaginary one.", "The values leave out spin–orbit coupling.", "The remaining notes are on the crystal's structure and ground state.", "The gap of a halide in r²SCAN is typically 25 to 35% too narrow, by our tests."], "caution": "Some of these results are doubtful; see the notes after them.", "structure": {"cell": {"a": 8.523}, "sites": [["Ti", "4a", 0, 0, 0], ["Sn", "4b", 0.5, 0.5, 0.5], ["F", "24e", 0.22, 0, 0]], "relaxed_in": "r²SCAN", "starting_structure": "a calculated one, made by putting other elements into a structure from the Materials Project or the Crystallography Open Database and relaxing it with the learned potential PET-OMat"}, "values": {"has_imaginary_modes": true, "most_imaginary_frequency_cm-1": -102, "most_imaginary_at": "X", "highest_frequency_cm-1": 667, "optical_frequencies_at_gamma_cm-1": [-30, -30, -30, 72, 72, 72, 120, 120, 120, 247, 247, 247, 251, 251, 251, 444, 444, 464, 464, 464, 615], "highest_longitudinal_frequency_at_gamma_cm-1": 662, "frequencies_at_zone_boundary_cm-1": {"X": [-102, -62, -62, -30, 42, 42, 42, 42, 55, 121, 121, 124, 243, 243, 254, 266, 266, 285, 444, 471, 471, 484, 531, 609], "L": [-47, -47, 5, 82, 82, 93, 93, 117, 118, 128, 128, 138, 246, 246, 247, 276, 276, 293, 384, 384, 510, 510, 600, 667]}, "dispersion_cm-1": {"(ζ, 0, 0)": {"ζ = 0": [-30, -30, -30, 0, 0, 0, 72, 72, 120, 120, 120, 174, 247, 247, 251, 251, 251, 259, 444, 444, 464, 464, 615, 662], "ζ = 1/4*": [-38, -38, -30, 11, 11, 58, 71, 71, 121, 121, 121, 167, 244, 244, 252, 256, 256, 265, 436, 444, 465, 465, 612, 659], "ζ = 1/2": [-50, -50, -30, 20, 20, 65, 65, 70, 122, 122, 122, 137, 242, 242, 253, 261, 261, 283, 426, 444, 467, 467, 609, 633], "ζ = 3/4*": [-59, -59, -57, -30, 30, 30, 54, 54, 89, 122, 122, 124, 242, 242, 254, 265, 265, 290, 444, 447, 470, 470, 578, 609], "ζ = 1": [-102, -62, -62, -30, 42, 42, 42, 42, 55, 121, 121, 124, 243, 243, 254, 266, 266, 285, 444, 471, 471, 484, 531, 609]}, "(ζ, ζ, 0)": {"ζ = 0": [-30, -30, -30, 0, 0, 0, 72, 72, 120, 120, 120, 174, 247, 247, 251, 251, 251, 259, 444, 444, 464, 464, 615, 662], "ζ = 1/4*": [-48, -38, -25, 15, 54, 66, 70, 84, 120, 122, 123, 164, 243, 247, 250, 259, 260, 272, 407, 440, 466, 489, 608, 658], "ζ = 1/2": [-75, -42, 13, 28, 64, 75, 94, 95, 121, 124, 125, 137, 242, 246, 247, 272, 276, 288, 384, 435, 472, 510, 604, 643], "ζ = 3/4*": [-95, -51, 35, 38, 45, 57, 63, 71, 84, 121, 125, 128, 242, 244, 249, 272, 282, 282, 406, 443, 480, 501, 580, 615], "ζ = 1": [-102, -62, -62, -30, 42, 42, 42, 42, 55, 121, 121, 124, 243, 243, 254, 266, 266, 285, 444, 471, 471, 484, 531, 609]}, "(ζ, ζ, ζ)": {"ζ = 0": [-30, -30, -30, 0, 0, 0, 72, 72, 120, 120, 120, 174, 247, 247, 251, 251, 251, 259, 444, 444, 464, 464, 615, 662], "ζ = 1/8*": [-36, -36, -28, 30, 30, 39, 75, 75, 120, 121, 121, 171, 247, 248, 248, 254, 254, 267, 429, 429, 475, 475, 612, 660], "ζ = 1/4*": [-43, -43, -21, 56, 56, 74, 84, 84, 119, 124, 124, 162, 246, 247, 247, 262, 262, 279, 407, 407, 491, 491, 605, 660], "ζ = 3/8*": [-47, -47, -10, 75, 75, 91, 91, 102, 118, 127, 127, 149, 246, 246, 247, 272, 272, 289, 391, 391, 504, 504, 601, 664], "ζ = 1/2": [-47, -47, 5, 82, 82, 93, 93, 117, 118, 128, 128, 138, 246, 246, 247, 276, 276, 293, 384, 384, 510, 510, 600, 667]}}, "density_of_states": {"bin_width_cm-1": 40, "percent_of_modes": [6, 12, 9, 13, 0, 0, 21, 4, 0, 2, 5, 4, 6, 0, 1, 6, 2], "percent_imaginary": 10.6}, "mean_frequency_cm-1": null, "zero_point_energy_meV_per_atom": null, "vibrational_entropy_J_per_K_mol_atoms": null, "isochoric_heat_capacity_J_per_K_mol_atoms": null}, "ground_state": {"method": "r²SCAN", "program": "our DFT code", "energy_above_hull_meV_per_atom": 49, "magnetic_order": "none"}, "notes_on_the_results": {"notes": ["There are imaginary modes at 6 of the 6 wavevectors that were calculated. The lowest calculated mode is 102i cm⁻¹ at X. It has 81% of its kinetic energy on F and 11% on Ti, and moves the atoms mostly along the wavevector. F moves furthest. So the crystal would distort at 0 K, unless zero-point motion prevents it. Heat can make such a structure stable, which harmonic phonons can't show.", "The sums over the modes don't count as values, since they need every mode to be real. With every imaginary mode, which is 10.6% of all, taken as a real one of the same size, the sums over the zone give a mean frequency of 231 cm⁻¹, a zero-point energy of 43.0 meV per atom, and at 298 K an entropy of 34.0 and a heat capacity of 21.6 J/(K·mol of atoms). The lowest gap in the spectrum runs from 174 to 242 cm⁻¹.", "The remaining notes are on the crystal's structure and ground state.", "The crystal lies 49 meV per atom above another structure of this formula, one from our own calculations in space group P-1."]}, "run_times": {"this_property": ["Our DFT code, r²SCAN single point, 5 runs (8 atoms, 128 k-points): 6 to 18 s each on 4 vCPUs (AMD EPYC), summing to 71 s.", "Our DFT code, r²SCAN single point, 17 runs: from 9 s (16 atoms, 64 k-points) to 25 s (32 atoms, 32 k-points) on 16 vCPUs (AMD EPYC), summing to 4.5 min.", "Our DFT code, r²SCAN DFPT permittivity and Born charges with their ground state (8 atoms, 5×5×5 k-mesh, further k-points of its own for the field's response): 21 s on 4 vCPUs (AMD EPYC).", "phonopy, phonon spectrum and thermal properties from given force constants (8 atoms): 3 s on 4 vCPUs (AMD EPYC).", "phonopy, phonon density of states from given force constants (8 atoms): 2 s on 4 vCPUs (AMD EPYC).", "phonopy, phonon dispersion from given force constants (8 atoms): 2 s on 4 vCPUs (AMD EPYC).", "Together these used 79 vCPU-minutes."]}}